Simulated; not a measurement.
{"material": "Sc on β-Ga₂O₃(010)", "family": "contacts to zinc oxide and gallium oxide", "design": {"semiconductor": "beta-Ga2O3", "face": "(010)", "contact": "Sc"}, "name": "Sc on β-Ga₂O₃(010)", "semiconductor": "beta-Ga2O3", "semiconductor_face": "(010)", "contact": "Sc", "contact_structure": "hcp", "contact_space_group": "P6_3/mmc", "spin": "none, so any magnetic order is left out", "terminating_element": null, "segregated_element": null, "method": "Periodic cells of alternating semiconductor and contact, each with two interfaces and its own orientation of the contact, which takes the strain. The learned potential PET-MAD chose each cell's endings and arrangement. The DFT code then relaxed all but the semiconductor's middle in r²SCAN (PAW, 480 eV). A barrier joins r²SCAN's Fermi level to the bulk's HSE06 band edges through the electrostatic potential in that middle. It and the interface energy are means of the cell's two interfaces. The interface energy is against the bulk semiconductor and the strained contact, whose strain energy is the learned potential's, at the chemical potentials given, and against the pure element for any added atoms. A relaxation has settled once its forces are under 0.12 eV/Å and the next step promises under 0.03 eV, or once they are under 0.35 eV/Å and two steps have gained under 0.03 eV.", "check_against_measurements": {"summary": "This method failed its comparison with measurements on such contacts. Against published electron barriers of 28 contacts on ZnO and β-Ga₂O₃, it was 0.57 eV off (root mean square), and 0.28 eV too low on average. The difference between two contacts was 0.75 eV off, which is worse than the 0.25 eV of predicting none, as it makes barriers vary with the metal far more than measured ones do. Compounds and interface energies are unchecked. That comparison came before the search was made to favour stoichiometric faces, and a rerun of most of its cases was still worse than predicting none. The calculated gaps of ZnO and β-Ga₂O₃ are only 2.50 and 4.19 eV, against a measured 3.35 (as quoted in Allen's thesis, University of Canterbury, 2008) and 4.88 (as quoted by Mock et al., Physical Review B 96, 245205, 2017), so hole barriers are probably too low. So these values are this method's, and aren't known to be a real contact's.", "properties": {}}, "notes": ["every interface is clean and at 0 K; the search lets the outer 3 to 4 Å of each crystal mix, which for a reactive metal can take up most or all of the contact, as that may be only 11 Å thick", "the search is short and can miss the lowest arrangement, and the barriers have no image lowering or band bending", "the k-mesh is shifted to leave out the zone's centre, so states at a band's very edge aren't sampled; a negative barrier means that the Fermi level lies in the band, and its size is rough"], "caution": "Some of these results are doubtful; see the notes after them.", "electron_barrier_eV": 0.03, "hole_barrier_eV": 4.16, "hse06_band_gap_eV": 4.19, "interface_energy_J_per_m2": -7.2, "values_are": "means over the cells", "cells_without_a_result": 0, "barrier_standard_error_eV": 0.36, "barrier_standard_error_is": "from the difference between a cell's two interfaces", "chemical_potentials_against_the_elements_eV": {"Ga": -2.61, "O": -1.74, "Sc": 0.0}, "cells": [{"contact_face": "(0001)", "contact_strains_percent": [2.2, 0.7], "area_angstrom2": 69.1, "formula": "Ga59O98Sc48", "electron_barrier_eV": 0.03, "hole_barrier_eV": 4.16, "interface_energy_J_per_m2": -7.2, "rough_electron_barriers_at_the_semiconductors_upper_and_lower_faces_from_the_field_in_its_middle_eV": [-0.33, 0.38], "k_mesh": [6, 2, 1], "largest_force_eV_per_angstrom": 0.107, "relaxation_settled": true, "thickest_mixed_layer_angstrom": 5.2, "contact_atoms": 48, "contact_atoms_over_3.6_angstrom_from_the_semiconductors": 16, "structure_from_the_learned_potential": {"lattice_angstrom": [[5.808, 0.0, 0.0], [2.884, 11.902, 0.0], [0.349, -0.692, 40.741]], "species": ["O", "Sc", "Sc", "Sc", "Sc", "Sc", "Sc", "Sc", "O", "O", "O", "O", "O", "Sc", "Ga", "Sc", "Sc", "Sc", "Sc", "O", "Sc", "O", "O", "Ga", "Ga", "Sc", "Ga", "Ga", "O", "O", "O", "Ga", "Ga", "O", "O", "O", "O", "O", "O", "Ga", "O", "O", "Ga", "Ga", "Ga", "Ga", "Ga", "Ga", "Ga", "O", "O", "O", "O", "O", "O", "Ga", "Ga", "Ga", "Ga", "O", "O", "O", "O", "O", "O", "Ga", "Ga", "Ga", "Ga", "O", "O", "O", "O", "O", "O", "Ga", "Ga", "Ga", "Ga", "O", "O", "O", "O", "O", "O", "Ga", "Ga", "Ga", "Ga", "O", "O", "O", "O", "O", "O", "Ga", "Ga", "Ga", "Ga", "O", "O", "O", "O", "O", "O", "Ga", "Ga", "Ga", "Ga", "O", "O", "O", "O", "O", "O", "Ga", "Ga", "Ga", "Ga", "O", "O", "O", "O", "O", "O", "Ga", "Ga", "Ga", "Ga", "O", "O", "O", "O", "O", "O", "Ga", "Ga", "O", "O", "Ga", "O", "Ga", "O", "O", "O", "Ga", "Ga", "O", "O", "O", "O", "Ga", "Ga", "Ga", "O", "Ga", "O", "Ga", "Ga", "O", "O", "O", "Sc", "Sc", "Sc", "Sc", "Sc", "Sc", "O", "O", "O", "O", "O", "O", "Sc", "O", "Sc", "Sc", "Sc", "Sc", "Sc", "Sc", "O", "O", "Sc", "Sc", "Sc", "Sc", "Sc", "Sc", "Sc", "Sc", "Sc", "Sc", "Sc", "Sc", "Sc", "Sc", "Sc", "Sc", "Sc", "Sc", "Sc", "Sc", "Sc"], "cartesian_positions_angstrom": [[2.814, 7.276, -15.312], [2.122, 5.324, -15.044], [4.89, 7.168, -14.938], [2.058, 2.136, -14.904], [4.956, 3.784, -14.894], [5.126, 10.662, -14.858], [4.827, 0.445, -14.826], [2.142, 8.665, -13.952], [3.91, 2.211, -13.603], [1.007, 3.681, -13.56], [7.085, 10.866, -13.529], [6.269, 7.703, -13.334], [4.229, 10.42, -13.007], [6.328, 5.699, -12.674], [3.626, 5.919, -12.682], [5.611, 2.272, -12.386], [2.72, 3.449, -12.269], [4.879, 8.629, -12.026], [5.573, 11.647, -11.938], [2.804, 8.722, -11.781], [8.301, 10.754, -11.682], [6.361, 9.868, -11.235], [4.416, 0.663, -11.094], [4.812, 4.479, -10.715], [1.461, 1.762, -10.437], [7.512, 8.403, -10.028], [4.866, 7.376, -9.481], [4.313, 10.964, -9.365], [2.965, 6.876, -9.418], [2.497, 10.176, -9.306], [5.604, 5.598, -9.306], [4.384, 0.976, -9.23], [2.971, 3.883, -9.042], [5.967, 1.886, -9.018], [2.785, 1.919, -8.967], [7.163, 8.216, -7.775], [4.31, 11.746, -7.635], [4.255, 0.028, -7.63], [1.574, 3.874, -7.656], [5.77, 4.817, -7.644], [4.541, 7.868, -7.599], [4.145, 3.969, -7.528], [2.857, 7.132, -7.563], [1.364, 1.789, -7.498], [7.463, 10.086, -7.482], [4.399, 10.806, -6.057], [4.33, 1.08, -6.073], [2.955, 4.083, -6.025], [5.705, 7.828, -6.083], [2.808, 9.899, -6.037], [5.935, 1.957, -6.073], [5.977, 9.835, -6.11], [2.735, 2.04, -6.076], [2.802, 6.023, -6.121], [5.868, 5.889, -6.137], [5.802, 4.873, -4.557], [2.89, 7.029, -4.557], [7.328, 10.013, -4.557], [1.364, 1.888, -4.557], [4.192, 3.996, -4.557], [4.5, 7.906, -4.557], [1.58, 3.888, -4.557], [7.111, 8.013, -4.557], [4.309, 0.045, -4.557], [4.382, 11.857, -4.557], [4.339, 10.824, -3.038], [4.352, 1.078, -3.038], [2.982, 4.062, -3.038], [5.709, 7.839, -3.038], [2.729, 9.947, -3.038], [5.962, 1.955, -3.038], [5.926, 9.839, -3.038], [2.766, 2.062, -3.038], [2.847, 5.996, -3.038], [5.844, 5.906, -3.038], [5.802, 4.873, -1.519], [2.89, 7.029, -1.519], [7.328, 10.013, -1.519], [1.364, 1.888, -1.519], [4.192, 3.996, -1.519], [4.5, 7.906, -1.519], [1.58, 3.888, -1.519], [7.111, 8.013, -1.519], [4.309, 0.045, -1.519], [4.382, 11.857, -1.519], [4.339, 10.824, 0.0], [4.352, 1.078, 0.0], [2.982, 4.062, 0.0], [5.709, 7.839, 0.0], [2.729, 9.947, 0.0], [5.962, 1.955, 0.0], [5.926, 9.839, 0.0], [2.766, 2.062, 0.0], [2.847, 5.996, 0.0], [5.844, 5.906, 0.0], [5.802, 4.873, 1.519], [2.89, 7.029, 1.519], [7.328, 10.013, 1.519], [1.364, 1.888, 1.519], [4.192, 3.996, 1.519], [4.5, 7.906, 1.519], [1.58, 3.888, 1.519], [7.111, 8.013, 1.519], [4.309, 0.045, 1.519], [4.382, 11.857, 1.519], [4.339, 10.824, 3.038], [4.352, 1.078, 3.038], [2.982, 4.062, 3.038], [5.709, 7.839, 3.038], [2.729, 9.947, 3.038], [5.962, 1.955, 3.038], [5.926, 9.839, 3.038], [2.766, 2.062, 3.038], [2.847, 5.996, 3.038], [5.844, 5.906, 3.038], [5.802, 4.873, 4.557], [2.89, 7.029, 4.557], [7.328, 10.013, 4.557], [1.364, 1.888, 4.557], [4.192, 3.996, 4.557], [4.5, 7.906, 4.557], [1.58, 3.888, 4.557], [7.111, 8.013, 4.557], [4.309, 0.045, 4.557], [4.382, 11.857, 4.557], [4.3, 10.889, 6.138], [4.347, 1.025, 6.143], [2.996, 4.063, 6.006], [5.699, 7.829, 6.007], [2.703, 9.983, 6.137], [5.928, 1.977, 6.06], [5.874, 9.86, 6.073], [2.78, 2.056, 6.133], [2.866, 5.995, 6.12], [5.87, 5.9, 6.092], [7.161, 10.104, 7.492], [1.319, 1.885, 7.484], [7.102, 8.048, 7.565], [4.289, 3.918, 7.545], [5.876, 4.853, 7.593], [4.422, 7.964, 7.572], [2.854, 7.028, 7.645], [1.674, 3.86, 7.626], [4.541, 11.921, 7.685], [4.507, 0.072, 7.758], [5.695, 7.872, 8.917], [3.139, 4.188, 8.936], [5.7, 5.937, 9.05], [5.957, 9.846, 9.076], [6.247, 2.086, 9.146], [2.727, 5.979, 9.187], [5.228, 0.49, 9.568], [4.79, 11.318, 9.551], [7.81, 9.539, 10.143], [2.923, 3.12, 10.388], [7.015, 5.823, 10.428], [6.65, 7.757, 10.559], [0.966, 2.893, 10.798], [3.374, 0.76, 11.375], [7.266, 9.916, 11.96], [4.052, 8.13, 12.072], [4.222, 5.141, 12.153], [5.993, 8.418, 12.494], [3.255, 3.392, 12.505], [3.037, 6.54, 12.88], [3.184, 9.706, 12.946], [6.052, 4.793, 12.887], [5.879, 1.465, 12.987], [3.693, 11.577, 13.214], [6.723, 6.71, 13.204], [4.925, 3.203, 13.955], [2.267, 4.683, 14.066], [5.171, 9.495, 14.269], [2.359, 8.427, 14.363], [4.441, 11.522, 15.105], [0.415, 1.285, 15.321], [7.128, 6.535, 15.321], [1.127, 3.314, 15.329], [4.0, 4.693, 15.436], [6.96, 9.711, 15.523], [4.104, 8.214, 15.603], [4.195, 1.639, 15.541], [6.333, 11.672, 15.804], [5.121, 3.255, 16.751], [3.329, 9.889, 18.138], [6.228, 8.192, 18.129], [3.226, 6.53, 18.105], [0.409, 1.538, 17.882], [6.188, 11.602, 17.967], [6.158, 4.774, 17.964], [3.334, 3.194, 18.048], [5.271, 9.957, 20.676], [2.369, 8.258, 20.736], [5.248, 6.517, 20.67], [2.335, 1.43, 20.572], [8.171, 11.667, 20.597], [2.334, 4.845, 20.689], [5.273, 3.117, 20.667], [3.336, 9.966, 23.3], [6.216, 8.286, 23.222], [3.277, 6.617, 23.355], [0.427, 1.406, 23.261], [6.227, 11.651, 23.273], [6.163, 4.764, 23.218], [3.312, 3.071, 23.218]]}, "structure_relaxed_in_r2scan": {"lattice_angstrom": [[5.808, 0.0, 0.0], [2.884, 11.902, 0.0], [0.415, -0.643, 40.718]], "species": ["O", "Sc", "Sc", "Sc", "Sc", "Sc", "Sc", "Sc", "O", "O", "O", "O", "O", "Sc", "Ga", "Sc", "Sc", "Sc", "Sc", "O", "Sc", "O", "O", "Ga", "Ga", "Sc", "Ga", "Ga", "O", "O", "O", "Ga", "Ga", "O", "O", "O", "O", "O", "O", "Ga", "O", "O", "Ga", "Ga", "Ga", "Ga", "Ga", "Ga", "Ga", "O", "O", "O", "O", "O", "O", "Ga", "Ga", "Ga", "Ga", "O", "O", "O", "O", "O", "O", "Ga", "Ga", "Ga", "Ga", "O", "O", "O", "O", "O", "O", "Ga", "Ga", "Ga", "Ga", "O", "O", "O", "O", "O", "O", "Ga", "Ga", "Ga", "Ga", "O", "O", "O", "O", "O", "O", "Ga", "Ga", "Ga", "Ga", "O", "O", "O", "O", "O", "O", "Ga", "Ga", "Ga", "Ga", "O", "O", "O", "O", "O", "O", "Ga", "Ga", "Ga", "Ga", "O", "O", "O", "O", "O", "O", "Ga", "Ga", "Ga", "Ga", "O", "O", "O", "O", "O", "O", "Ga", "Ga", "O", "O", "Ga", "O", "Ga", "O", "O", "O", "Ga", "Ga", "O", "O", "O", "O", "Ga", "Ga", "Ga", "O", "Ga", "O", "Ga", "Ga", "O", "O", "O", "Sc", "Sc", "Sc", "Sc", "Sc", "Sc", "O", "O", "O", "O", "O", "O", "Sc", "O", "Sc", "Sc", "Sc", "Sc", "Sc", "Sc", "O", "O", "Sc", "Sc", "Sc", "Sc", "Sc", "Sc", "Sc", "Sc", "Sc", "Sc", "Sc", "Sc", "Sc", "Sc", "Sc", "Sc", "Sc", "Sc", "Sc", "Sc", "Sc"], "cartesian_positions_angstrom": [[2.771, 7.298, -15.27], [2.076, 5.386, -15.009], [4.828, 7.197, -14.887], [1.991, 2.148, -14.786], [4.894, 3.766, -14.847], [4.781, 10.777, -15.002], [4.741, 0.433, -14.905], [2.145, 8.752, -13.841], [3.788, 2.191, -13.467], [0.942, 3.689, -13.498], [7.429, 10.957, -13.456], [6.306, 7.691, -13.37], [4.383, 10.439, -13.045], [6.241, 5.686, -12.694], [3.544, 6.017, -12.615], [5.533, 2.267, -12.309], [2.657, 3.529, -12.184], [4.969, 8.691, -12.057], [5.824, 11.745, -12.272], [2.928, 8.814, -11.701], [8.485, 10.822, -11.613], [6.463, 9.905, -11.355], [4.526, 0.689, -11.066], [4.823, 4.54, -10.696], [1.518, 1.436, -10.407], [7.508, 8.514, -10.046], [4.88, 7.394, -9.482], [4.63, 10.665, -9.139], [2.958, 6.982, -9.429], [2.576, 10.177, -9.263], [5.588, 5.612, -9.253], [4.453, 0.958, -9.193], [2.97, 3.838, -9.1], [6.015, 1.887, -9.046], [2.826, 1.87, -8.991], [7.128, 8.167, -7.66], [4.313, 11.813, -7.575], [4.298, 0.05, -7.59], [1.585, 3.861, -7.64], [5.768, 4.798, -7.633], [4.519, 7.859, -7.566], [4.148, 3.935, -7.541], [2.846, 7.127, -7.576], [1.365, 1.801, -7.507], [7.372, 10.083, -7.526], [4.361, 10.808, -6.071], [4.34, 1.096, -6.07], [2.957, 4.074, -6.062], [5.724, 7.84, -6.128], [2.754, 9.932, -6.048], [5.938, 1.987, -6.045], [5.947, 9.852, -6.039], [2.741, 2.049, -6.036], [2.808, 6.009, -6.111], [5.855, 5.876, -6.118], [5.802, 4.873, -4.557], [2.89, 7.029, -4.557], [7.328, 10.013, -4.557], [1.364, 1.888, -4.557], [4.192, 3.996, -4.557], [4.5, 7.906, -4.557], [1.58, 3.888, -4.557], [7.111, 8.013, -4.557], [4.309, 0.045, -4.557], [4.382, 11.857, -4.557], [4.339, 10.824, -3.038], [4.352, 1.078, -3.038], [2.982, 4.062, -3.038], [5.709, 7.839, -3.038], [2.729, 9.947, -3.038], [5.962, 1.955, -3.038], [5.926, 9.839, -3.038], [2.766, 2.062, -3.038], [2.847, 5.996, -3.038], [5.844, 5.906, -3.038], [5.802, 4.873, -1.519], [2.89, 7.029, -1.519], [7.328, 10.013, -1.519], [1.364, 1.888, -1.519], [4.192, 3.996, -1.519], [4.5, 7.906, -1.519], [1.58, 3.888, -1.519], [7.111, 8.013, -1.519], [4.309, 0.045, -1.519], [4.382, 11.857, -1.519], [4.339, 10.824, 0.0], [4.352, 1.078, 0.0], [2.982, 4.062, 0.0], [5.709, 7.839, 0.0], [2.729, 9.947, 0.0], [5.962, 1.955, 0.0], [5.926, 9.839, 0.0], [2.766, 2.062, 0.0], [2.847, 5.996, 0.0], [5.844, 5.906, 0.0], [5.802, 4.873, 1.519], [2.89, 7.029, 1.519], [7.328, 10.013, 1.519], [1.364, 1.888, 1.519], [4.192, 3.996, 1.519], [4.5, 7.906, 1.519], [1.58, 3.888, 1.519], [7.111, 8.013, 1.519], [4.309, 0.045, 1.519], [4.382, 11.857, 1.519], [4.339, 10.824, 3.038], [4.352, 1.078, 3.038], [2.982, 4.062, 3.038], [5.709, 7.839, 3.038], [2.729, 9.947, 3.038], [5.962, 1.955, 3.038], [5.926, 9.839, 3.038], [2.766, 2.062, 3.038], [2.847, 5.996, 3.038], [5.844, 5.906, 3.038], [5.802, 4.873, 4.557], [2.89, 7.029, 4.557], [7.328, 10.013, 4.557], [1.364, 1.888, 4.557], [4.192, 3.996, 4.557], [4.5, 7.906, 4.557], [1.58, 3.888, 4.557], [7.111, 8.013, 4.557], [4.309, 0.045, 4.557], [4.382, 11.857, 4.557], [4.318, 10.888, 6.174], [4.341, 1.032, 6.144], [3.005, 4.068, 6.03], [5.69, 7.835, 6.033], [2.714, 9.986, 6.106], [5.924, 1.983, 6.029], [5.899, 9.873, 6.059], [2.772, 2.064, 6.096], [2.852, 5.997, 6.094], [5.858, 5.893, 6.078], [7.202, 10.09, 7.541], [1.299, 1.88, 7.477], [7.039, 8.004, 7.508], [4.302, 3.958, 7.535], [5.897, 4.888, 7.622], [4.417, 7.918, 7.535], [2.82, 7.057, 7.622], [1.692, 3.888, 7.604], [4.495, 11.936, 7.692], [4.476, 0.088, 7.713], [5.658, 7.905, 8.933], [3.157, 4.258, 8.926], [5.751, 5.944, 9.097], [5.825, 9.838, 9.018], [6.197, 2.115, 9.09], [2.751, 6.036, 9.162], [5.116, 0.553, 9.559], [4.648, 11.272, 9.638], [7.824, 9.598, 10.006], [2.891, 3.27, 10.397], [7.097, 5.947, 10.487], [6.639, 7.843, 10.56], [0.994, 2.83, 10.764], [3.188, 0.96, 11.309], [7.347, 10.028, 11.789], [4.084, 8.301, 12.06], [4.212, 5.249, 12.363], [6.027, 8.609, 12.47], [3.189, 3.486, 12.588], [2.997, 6.748, 12.79], [3.237, 9.99, 12.841], [6.078, 4.905, 12.904], [5.834, 1.58, 12.87], [2.898, 11.738, 13.798], [6.699, 6.894, 13.257], [4.974, 3.199, 13.97], [2.217, 4.775, 14.071], [5.113, 9.834, 14.155], [2.351, 8.813, 14.223], [4.28, 11.732, 15.302], [0.436, 1.485, 15.942], [7.128, 6.659, 15.299], [1.129, 3.408, 15.373], [4.009, 4.852, 15.34], [6.939, 10.022, 15.371], [4.059, 8.466, 15.508], [4.227, 1.788, 15.526], [6.243, 11.906, 15.891], [5.058, 3.567, 16.782], [3.29, 10.028, 18.152], [6.175, 8.362, 18.071], [3.181, 6.73, 18.14], [0.325, 1.719, 17.986], [6.212, 11.746, 17.983], [6.12, 4.974, 17.983], [3.358, 3.382, 18.055], [5.221, 10.104, 20.669], [2.307, 8.387, 20.696], [5.158, 6.653, 20.681], [2.295, 1.599, 20.547], [8.11, 11.815, 20.622], [2.268, 5.005, 20.782], [5.213, 3.297, 20.718], [3.229, 10.114, 23.136], [6.163, 8.438, 23.136], [3.213, 6.858, 23.428], [0.41, 1.525, 23.236], [6.147, 11.83, 23.152], [6.101, 4.878, 23.244], [3.285, 3.171, 23.24]]}}], "notes_on_the_results": {"known_limit": "This design's search didn't favour stoichiometric faces.", "notes": ["in cell 1 one or more of the contact's atoms have at least four O neighbours, as in their oxide, which the mixed layer's thickness can miss; the barrier is that of this reacted interface", "in cell 1 the two interfaces together hold much more O than the semiconductor's formula gives, as the search could add and remove atoms; a real contact with less O to draw on could have another barrier", "the chemical potentials given are in the middle of the range that the two crystals allow; the search could add or remove atoms at those, as if from a reservoir, and the interface energy includes what that gained; had the two crystals been their only source, with pure elements left over, the same cells would give about −5.3 J/m², or less if those elements reacted in turn", "at electron barriers under 0.31 eV the Fermi level is inside r²SCAN's own conduction band, whose electrons may hold the barrier up", "in its cell the two crystals have mixed, so the interface isn't abrupt: the barrier there is that of the mixed layer found, and not of the contact's own crystal and face, and the interface energy includes the heat of that reaction, as far as this thin cell and short search let it go", "the valence edge is the highest level on the k-mesh, without spin–orbit coupling, so the gap and the hole barrier may be a little over this method's converged values"]}, "run_times": ["structure search with the learned potential PET-MAD (205 atoms): 837 s on 16 vCPUs (AMD EPYC).", "r²SCAN relaxation (205 atoms): 1,713 s on 16 vCPUs (Intel Xeon).", "r²SCAN single point (205 atoms): 2,630 s on 16 vCPUs (AMD EPYC)."]}